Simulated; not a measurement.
{"reaction": "[BF₂(OH)₂]⁻ + HF ⇌ [BF₃(OH)]⁻ + H₂O", "what": "Exchange of hydroxide, oxide or water for HF, to give B(III) with 3 × fluoride, at a net charge of −1", "ligand": {"name": "fluoride", "as_a_neutral_molecule": "HF", "SMILES_without_its_movable_protons,_and_with_its_donors_numbered": "[F-:1]"}, "about": "An equilibrium in water at 25 °C and infinite dilution, of the sort that decides what wet etches, cleans and polishes dissolve and keep in solution. A complex here has one central atom, and is given in its lowest form found, with whatever number of bound waters that has. Ions and ligands are crossed to fill series, so many of these species would really precipitate, polymerise or react further, or form too slowly to be seen, and none of that is considered.", "series": ["Exchange of hydroxide, oxide or water for HF, to give M(III) with 3 × fluoride, at a net charge of −1", "Exchange of hydroxide, oxide or water for L, with a charge of 0, to give B(III) with 3 × L, at a net charge of −1", "Exchange of hydroxide, oxide or water for HF, to give B(III) with n × fluoride, at a net charge of −1", "Exchange of hydroxide, oxide or water for HF, to give B(III) with 3 × fluoride, at a net charge of q"], "method": {"solvent": "There are two models of the water, both inside a continuum. The fuller one gives each solute 12 explicit outer waters, beyond any that are bound to its centre. The other has no outer waters. The continuum has no hydrogen bonds, and hydrates small or highly charged ions too weakly, so without outer waters a reaction that neutralises charge is often too favourable by many powers of ten.", "structures": "The learned potential OrbMol-v2, with a cheap continuum and corrections from DFT, searched the number of bound waters, the donors, the protons' places, the shape and the conformation. The lowest forms were then relaxed in B3LYP-D4 by PySCF, in C-PCM water with SMD's radii, with def2-SVP on H to F, def2-TZVP on heavier atoms (less the main groups' f functions), and diffuse functions on N, chalcogens and halogens. They were ranked by their free energy in ωB97M-V, the main method, less 8 kJ/mol for each bound water, which is our estimate of its gain from outer waters. The lowest was given outer waters, as were any close second and any likely form with one or two more bound waters, which may last only among outer ones. The lowest of those was then taken, by that method and the potential's vibrations, or by DFT's own where those were in doubt. It's used in every method. The model with no outer waters uses the form from which that cluster was begun, which needn't be its own lowest. Except under its clusters, a species is described below as it is with no outer waters.", "outer_waters": "The learned potential searched about 250 arrangements of the outer waters on that form, and B3LYP-D4 relaxed the whole of the likeliest cluster in which the solute keeps its protons and ligands. Its vibrations are from one-sided differences of DFT's forces, less the potential's estimate of their anharmonic error. A solute X has the chemical potential of X(H₂O)₁₂, less that of (H₂O)₁₂ at a twelfth of the liquid's concentration. One minimum so stands for the liquid's many arrangements. Bound waters may come off as it relaxes, which leaves more than 12 outer ones, and those further ones are subtracted at water's own chemical potential. The solute's conformation isn't searched again among the waters, so it may keep an inner hydrogen bond that they would really open. A free ligand, or an ion with only water's ligands, usually has the mean of two or three independent searches. Any CCSD(T) value with outer waters is ωB97M-V's, plus what CCSD(T) changes in the reaction without them, in which each proton is for this counted as H₃O⁺ less H₂O. There is none if a species has another form among the waters.", "free_energies": "All methods share the terms for nuclear motion: a rigid rotor with B3LYP-D4's unscaled harmonic vibrations, from differences of its forces, with Grimme's free-rotor entropy for modes under about 100 cm⁻¹. Small imaginary wavenumbers, which waters' nearly free turns often give, count as real. The terms include the spin's multiplicity and the symmetry number, which for a complex and its clusters is that of its donors on the nearest ideal polyhedron, halved if it's chiral and its ligand isn't. A linear complex has the whole molecule's, if that is larger. Other forms, conformers and orbital degeneracy aren't counted. Solutes are at 1 mol/L, and water is the pure liquid.", "energies": "Final energies are single points by PySCF, in the def2-TZVPD basis with density fitting, in SMD's continuum of water at 25 °C, with SMD18's radii for Br and I and at least 2 Å for each metal. Elements past Kr have def2's scalar-relativistic core potentials, and there is no other relativity, no spin–orbit coupling and no counterpoise correction. The second continuum is C-PCM, with 1.2 times the van der Waals radii (1.32 Å for H, and at least 2.4 Å for metals) and no surface tensions. The values in a vacuum are on the same structures. There most ions with two or more negative charges don't bind their last electrons, which only the basis holds in. CCSD(T) is a composite estimate of its basis limit in a vacuum, with ωB97M-V's solvation energy added: Hartree–Fock in quadruple zeta, MP2's correlation extrapolated from triple and quadruple zeta (both by PySCF), and Psi4's DLPNO-CCSD(T) less its local MP2 in triple zeta, with its normal cut-offs, but for a tight one on pairs and looser ones on triples. The bases are jun-cc-pV(n+d)Z for H, B to F and Al to Cl, cc-pwCVnZ for the d block, and aug-cc-pwCVnZ less its highest diffuse shell for the heavier p block, with core potentials from Cu on. The d block's outer cores and the heavier p block's d shells are correlated, and other cores are frozen. On 14 small reactions of ours, the local approximation was 0.014 eV (0.6% of their mean size) from canonical CCSD(T) on average, and at most 0.04 eV (3%), and bound every complex a little too weakly.", "water": "With outer waters, a water molecule's chemical potential is the step from (H₂O)₁₂ to (H₂O)₁₃, by the means of about 16 searches of each. Without them, it's that of one molecule in the continuum, at 55.34 mol/L.", "properties": "Charges, spins and Wiberg's bond orders are of ωB97M-V's orbitals in SMD, in intrinsic atomic orbitals that are built on the free atoms' Hartree–Fock orbitals. The frontier levels are that calculation's too, where the lowest empty one is often a diffuse state, and the dipole is about the centre of mass.", "tests": "Of 464 species that were searched again with twice the starts, 13 came out over 14 kJ/mol lower with outer waters, which is 2.5 powers of ten in a constant, and 13 as much higher. The largest fall was 25 kJ/mol. Of 925 searches of outer waters on ions that had several, 1 ended over 25 kJ/mol above their middle one, or the lower of two. Such a stray is left out, but wouldn't be noticed in a complex with a ligand, which nearly always has only one. In 189 reactions with no outer waters, ωB97M-V/def2-QZVPPD was 2.9 kJ/mol from the main method on average (4.2% of their free energies' mean size). In 189 reactions with no outer waters, ωB97M-V by Psi4 was 0.9 kJ/mol from the main method on average (1.3% of their free energies' mean size).", "runs": "The runs below include those on rival forms, whose warnings needn't apply to the forms that are used."}, "results": [{"model": "with 12 outer waters", "equation": "[BF₂(OH)₂]⁻ + HF ⇌ [BF₃(OH)]⁻ + H₂O", "known_error": "We found too few measured constants of this sort to check it. As a rough guide, this is the check of our binding constants. Against 553 binding constants that were measured, or follow from measured constants, ωB97M-V's values with 12 outer waters were 2.5 powers of ten off on average (50% of their mean size), with a mean error of +1.8.", "scatter": "Independent searches of one solute's outer waters scatter by about 6 kJ/mol, which here is a standard deviation of about 1.5 in the value.", "log₁₀ K of exchange": {"ωB97M-V": 4.3, "PBE0-D3(BJ)": 3.2, "r²SCAN-D4": 2.5, "CCSD(T)": 4.2}, "agreement": "The 4 methods agree in sign, and span 1.8, or 42% of ωB97M-V's value. They share the structures and the model of the water, whose errors aren't in that spread."}, {"model": "with no outer waters", "equation": "[BF₂(OH)₂]⁻ + HF ⇌ [BF₃(OH)]⁻ + H₂O", "known_error": "We found too few measured constants of this sort to check it. As a rough guide, this is the check of our binding constants. Against 553 binding constants that were measured, or follow from measured constants, ωB97M-V's values with no outer waters were 9.3 powers of ten off on average (185% of their mean size), with a mean error of +9.3.", "log₁₀ K of exchange": {"ωB97M-V": 8.7, "PBE0-D3(BJ)": 8.6, "r²SCAN-D4": 9.1, "LC-ωPBE-D3(BJ)": 8.6, "CCSD(T)": 8.6}, "agreement": "The 5 methods agree in sign, and span 0.5, or 6% of ωB97M-V's value. They share the structures and the model of the water, whose errors aren't in that spread.", "in_another_continuum": {"ωB97M-V in C-PCM": 9.0}}], "free_energy's_parts_kJ_per_mol": {"ωB97M-V energy in a vacuum": -70.2, "ωB97M-V SMD solvation": 11.0, "B3LYP-D4 nuclear motion, with spin and symmetry": 9.7, "total with no outer waters": -49.5, "ωB97M-V change to the model with outer waters": 25.2, "total with 12 outer waters": -24.4}, "species": [{"species": "[BF₂(OH)₂]⁻", "spin": "singlet", "coordination_number": 4, "shape": "tetrahedral", "bonds_to_the_centre": [{"donor": "F", "B3LYP-D4_lengths_Å": [1.442, 1.442], "ωB97M-V_bond_orders": [0.67, 0.67]}, {"donor": "OH", "B3LYP-D4_lengths_Å": [1.452, 1.452], "ωB97M-V_bond_orders": [0.81, 0.81]}], "ωB97M-V_charges_e": {"B": 1.02, "F, on average": -0.55, "OH, on average": -0.46}, "most_positive_proton": {"on": "O", "ωB97M-V_charge_e": 0.394, "B3LYP-D4_bond_length_Å": 0.967}, "ωB97M-V_levels_eV": {"highest filled": -10.453, "lowest empty": 0.795}, "ωB97M-V_dipole_D": 3.26, "ωB97M-V_SMD_solvation_energy_kJ_per_mol": -286.0, "CCSD_T1_diagnostic": 0.0118, "B3LYP-D4_zero_point_energy_kJ_per_mol": 96.1, "symmetry_number": 2, "searched": {"relaxations by the learned potential": 264, "constitutions ranked by DFT": 5, "forms that DFT began to relax": 4}, "its_clusters_with_outer_waters": [{"hydrogen_bonds_given_to_the_outer_waters": 2, "hydrogen_bonds_taken_from_them": 5, "ωB97M-V_charge_on_them_e": -0.19, "B3LYP-D4_bonds_to_the_centre_Å": {"F": [1.449, 1.45], "OH": [1.439, 1.449]}, "ωB97M-V_chemical_potential_less_that_with_no_outer_waters_kJ_per_mol": 2.4}]}, {"species": "HF", "spin": "singlet", "most_positive_proton": {"on": "F", "ωB97M-V_charge_e": 0.511, "B3LYP-D4_bond_length_Å": 0.936}, "ωB97M-V_most_negative_donor's_charge_e": -0.51, "ωB97M-V_levels_eV": {"highest filled": -14.327, "lowest empty": 2.126}, "ωB97M-V_dipole_D": 2.17, "ωB97M-V_SMD_solvation_energy_kJ_per_mol": -17.9, "CCSD_T1_diagnostic": 0.01, "B3LYP-D4_zero_point_energy_kJ_per_mol": 23.4, "symmetry_number": 1, "searched": {"relaxations by the learned potential": 88, "constitutions ranked by DFT": 1, "forms that DFT began to relax": 1}, "its_clusters_with_outer_waters": [{"hydrogen_bonds_given_to_the_outer_waters": 1, "hydrogen_bonds_taken_from_them": 2, "ωB97M-V_charge_on_them_e": 0.17, "ωB97M-V_chemical_potential_less_that_with_no_outer_waters_kJ_per_mol": -12.1}, {"hydrogen_bonds_given_to_the_outer_waters": 1, "hydrogen_bonds_taken_from_them": 1, "ωB97M-V_charge_on_them_e": 0.16, "ωB97M-V_chemical_potential_less_that_with_no_outer_waters_kJ_per_mol": -9.1}, {"hydrogen_bonds_given_to_the_outer_waters": 1, "hydrogen_bonds_taken_from_them": 2, "ωB97M-V_charge_on_them_e": 0.17, "ωB97M-V_chemical_potential_less_that_with_no_outer_waters_kJ_per_mol": -8.6}]}, {"species": "[BF₃(OH)]⁻", "spin": "singlet", "coordination_number": 4, "shape": "tetrahedral", "bonds_to_the_centre": [{"donor": "F", "B3LYP-D4_lengths_Å": [1.42, 1.43, 1.43], "ωB97M-V_bond_orders": [0.69, 0.69, 0.69]}, {"donor": "OH", "B3LYP-D4_lengths_Å": [1.436], "ωB97M-V_bond_orders": [0.83]}], "ωB97M-V_charges_e": {"B": 1.08, "F, on average": -0.55, "OH": -0.44}, "most_positive_proton": {"on": "O", "ωB97M-V_charge_e": 0.399, "B3LYP-D4_bond_length_Å": 0.967}, "ωB97M-V_levels_eV": {"highest filled": -10.933, "lowest empty": 0.802}, "ωB97M-V_dipole_D": 2.17, "ωB97M-V_SMD_solvation_energy_kJ_per_mol": -262.1, "CCSD_T1_diagnostic": 0.0114, "B3LYP-D4_zero_point_energy_kJ_per_mol": 65.7, "symmetry_number": 3, "searched": {"relaxations by the learned potential": 352, "constitutions ranked by DFT": 3, "forms that DFT began to relax": 3}, "B3LYP-D4_harmonic_wavenumbers_cm⁻¹": "219 346 361 485 502 511 742 887 934 1051 1116 3827", "B3LYP-D4_atoms_Å": "B 0.000 0.000 0.000; F -0.417 -1.368 0.016; F 0.604 0.262 1.270; F -1.156 0.817 -0.122; O 0.883 0.289 -1.095; H 1.695 -0.236 -1.043", "its_clusters_with_outer_waters": [{"hydrogen_bonds_given_to_the_outer_waters": 1, "hydrogen_bonds_taken_from_them": 6, "ωB97M-V_charge_on_them_e": -0.19, "B3LYP-D4_bonds_to_the_centre_Å": {"F": [1.417, 1.425, 1.45], "OH": [1.424]}, "ωB97M-V_chemical_potential_less_that_with_no_outer_waters_kJ_per_mol": 8.6}], "the_first_cluster's_B3LYP-D4_atoms_Å": "B 0.000 0.000 0.000; F 0.033 -0.880 1.152; F 0.693 1.180 0.397; F -1.360 0.324 -0.236; O 0.558 -0.615 -1.157; H 1.529 -0.799 -1.073; O 3.232 -1.011 -1.007; H 3.544 -0.256 -1.577; H 3.520 -1.813 -1.469; O -2.502 0.373 -4.016; H -2.798 -0.470 -3.595; H -2.603 1.059 -3.319; O 2.621 0.532 -4.906; H 2.618 1.273 -5.530; H 1.698 0.491 -4.552; O -2.364 2.332 -1.976; H -1.550 2.742 -2.342; H -2.031 1.708 -1.305; O -3.220 -2.004 -2.813; H -2.373 -2.367 -2.438; H -3.516 -2.666 -3.455; O -0.881 -2.907 -1.765; H -1.075 -3.208 -0.849; H -0.331 -2.101 -1.620; O 0.120 3.110 -3.065; H 0.204 2.167 -3.373; H 0.172 3.657 -3.863; O 0.208 0.470 -3.647; H -0.748 0.343 -3.872; H 0.321 0.083 -2.744; O 3.906 1.147 -2.508; H 3.318 1.816 -2.079; H 3.488 0.968 -3.383; O 2.193 2.920 -1.239; H 1.499 3.102 -1.914; H 1.740 2.336 -0.603; O -1.323 -3.346 0.976; H -0.783 -4.041 1.382; H -0.842 -2.516 1.160; O 0.952 0.113 3.637; H 0.637 -0.225 2.779; H 0.756 -0.598 4.265"}], "run_times": ["a search by a learned potential (OrbMol-v2, with a cheap continuum), with single points by B3LYP-D4 in C-PCM water in PySCF, 4 runs (2 to 7 atoms): 18 to 77 s each on 8 vCPUs (AMD EPYC).", "relaxation of the likeliest forms by B3LYP-D4 in C-PCM water, in PySCF, 4 runs (2 to 7 atoms): 16 to 71 s each on 4 vCPUs (AMD EPYC).", "a search by a learned potential (OrbMol-v2, with a cheap continuum), with single points and forces by B3LYP-D4 in C-PCM water in PySCF, 2 runs (6 to 7 atoms): 49 to 54 s each on 8 vCPUs (AMD EPYC, Intel Xeon).", "vibrations by B3LYP-D4 in C-PCM water, in PySCF, 4 runs (2 to 7 atoms): 5 to 43 s each on 4 vCPUs (AMD EPYC).", "def2-TZVPD single points in PySCF, in four functionals in SMD water, and in ωB97M-V also in C-PCM and a vacuum, 7 runs (2 to 7 atoms): 9 to 90 s each on 4 vCPUs (AMD EPYC).", "a search of outer waters by a learned potential (OrbMol-v2, with a cheap continuum), 5 runs (38 to 43 atoms): 374 to 795 s each on 32 vCPUs (AMD EPYC, Intel Xeon).", "relaxation with outer waters by B3LYP-D4 in C-PCM water, in PySCF, 5 runs (38 to 43 atoms): 313 to 647 s each on 16 vCPUs (AMD EPYC, Intel Xeon).", "vibrations with outer waters by B3LYP-D4 in C-PCM water, in PySCF, 5 runs (38 to 43 atoms): 856 to 1,243 s each on 32 vCPUs (AMD EPYC).", "def2-TZVPD single points in PySCF, in three functionals in SMD water, 2 runs (42 to 43 atoms): 461 to 550 s each on 16 vCPUs (AMD EPYC).", "def2-TZVPD single points in PySCF, in three functionals in SMD water, 3 runs (38 atoms): 551 to 857 s each on 8 vCPUs (AMD EPYC, Intel Xeon)."]}